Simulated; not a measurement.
{"formula": "Ba3Fe2O8", "space_group": "C2/m", "property": "effective masses", "method": {"name": "r²SCAN+U without spin–orbit coupling or phonons, as the bare bands' conductivity masses, averaged over each edge's carriers at 300 K", "program": "The DFT code and BoltzTraP2 26.3.1", "known_error": "We have no test on magnets, whose masses depend strongly on the functional and the U."}, "notes": ["A carrier's mass is the harmonic mean over directions.", "The distance to the next band is the least at one k-point, among the states within 0.1 eV of the edge.", "The moments are held in their order, which a real crystal may have lost at 300 K. Another order, even of nearly the same energy, can halve or double a heavy mass.", "These masses can depend strongly on the U, and with the same U two codes differed by a quarter in one of our tests. Real carriers in such a crystal may hop as small polarons, which are left out.", "Coordinates of k are in the reciprocal axes of the conventional cell.", "The remaining notes are on the crystal's structure and ground state.", "In our tests on oxides, the gap in r²SCAN with a U missed measured ones by 0.5 eV on average, and was about as often too wide as too narrow.", "r²SCAN+U can choose the wrong magnetic order, or give one to a crystal that really has none.", "With a U, an order of the d orbitals can distort a crystal far more than it really does."], "caution": "Some of these results are doubtful; see the notes after them.", "structure": {"cell": {"a": 9.848, "b": 5.722, "c": 7.851, "beta": 113.52}, "sites": [["Ba", "2a", 0, 0, 0], ["Ba", "4i", 0.2068, 0, 0.6219], ["Fe", "4i", 0.4074, 0, 0.2189], ["O", "4i", 0.2673, 0, 0.295], ["O", "4i", 0.3089, 0, 0.9842], ["O", "8j", 0.0257, 0.2681, 0.3084]], "relaxed_in": "r²SCAN+U (U = 2.5 eV on Fe)", "starting_structure": "a guess, made by putting other elements into another crystal's structure, and relaxing or resizing it with learned potentials"}, "values": {"electron_mass_mₑ": 1.7, "electron_masses_by_direction_mₑ": {"at 2° from c": 1.1, "along b": 1.3, "at 2° from the normal to the bc plane": 6.0}, "electron_density_of_states_mass_mₑ": 3.1, "effective_density_of_conduction_states_at_300_K_per_cm3": 1.3e+20, "conduction_bottom_at": "zone-boundary point k = (0.5, 0.5, −0.5)", "distance_to_the_next_conduction_band_of_its_spin_eV": 0.4, "hole_mass_mₑ": 2.1, "hole_masses_by_direction_mₑ": {"along [101]": 1.3, "at 14° from [10−1]": 2.5, "along b": 4.8}, "hole_density_of_states_mass_mₑ": 2.4, "effective_density_of_valence_states_at_300_K_per_cm3": 9.1e+19, "valence_top_at": "Γ", "distance_to_the_next_valence_band_of_its_spin_eV": 0.99}, "ground_state": {"method": "r²SCAN+U", "program": "dft", "energy_above_hull_meV_per_atom": 106, "magnetic_order": "antiferromagnetic"}, "notes_on_the_results": {"notes": ["The gap of these bands, 0.39 eV, is well under HSE06's, 1.63, but HSE06 can overstate the gaps of such compounds, so either may be the nearer.", "The real crystal may be a metal, without these band edges.", "The remaining notes are on the crystal's structure and ground state.", "The crystal's relaxation began in space group R-3m with 13 atoms in the primitive cell, and didn't keep that symmetry."]}, "run_times": {"this_property": ["r²SCAN+U single point with band energies, 5 runs (13 atoms, 192 k-points, spin-polarised): from 31 s (bands at 85 k-points) to 60 s (bands at 264 k-points) on 16 vCPUs (AMD EPYC), summing to 4.1 min.", "BoltzTraP2, band interpolation and Boltzmann transport (13 atoms, 6 bands, 598 irreducible k-points): 11 s on 4 vCPUs (AMD EPYC).", "Together these used 66 vCPU-minutes."]}}